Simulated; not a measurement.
{"formula": "C7H15NaO7Te", "space_group": "P2_1", "property": "electric field gradients and quadrupole couplings", "method": {"name": "r²SCAN+rVV10", "program": "dft", "known_error": "In our tests on 74 crystals, 83 quadrupole couplings of various elements lay typically 10% from the measured ones, and within 25% four times in five, though small ones can be far off."}, "notes": ["The gradients are for atoms at rest. Vzz is the tensor's principal value of largest size. A coupling is the size of eQVzz/h, for the isotope's tabulated quadrupole moment Q (Stone, IAEA, INDC(NDS)-0833, 2021). A site's number counts its element's sites in the structure's order.", "Spin–orbit coupling is left out, which can move the gradients at and beside Te. In our tests it moved some heavy elements' by next to nothing, and Bi's in Bi₂Se₃ by over half.", "Our tests had no ²H. Where water or a CH₃, NH₃ or NH₄ group turns, a measured coupling is an average, and can be far smaller.", "The remaining notes are on the crystal's structure and ground state.", "The gap in r²SCAN+rVV10 is typically 20 to 30% too narrow, by our tests."], "caution": "Some of these results are doubtful; see the notes after them.", "structure": {"cell": {"a": 6.781, "b": 4.931, "c": 17.009, "beta": 94.86}, "sites": [["Na", "2a", 0.1574, -0.013, 0.0115], ["H", "2a", 0.0121, 0.6125, 0.4601], ["H", "2a", 0.027, 0.6559, 0.8608], ["H", "2a", 0.0722, 0.3077, 0.4109], ["H", "2a", 0.0621, 0.0704, 0.6426], ["H", "2a", 0.0907, 0.9029, 0.1793], ["H", "2a", 0.0906, 0.025, 0.835], ["H", "2a", 0.1228, 0.6797, 0.7054], ["H", "2a", 0.2652, 0.4818, 0.0661], ["H", "2a", 0.2945, 0.4872, 0.9767], ["H", "2a", 0.3177, 0.9589, 0.8607], ["H", "2a", 0.2944, 0.7523, 0.4012], ["H", "2a", 0.3023, 0.3205, 0.7799], ["H", "2a", 0.4755, 0.1111, 0.4767], ["H", "2a", 0.4742, 0.8215, 0.1074], ["H", "2a", 0.4725, 0.1412, 0.1062], ["C", "2a", 0.039, 0.9682, 0.5856], ["C", "2a", 0.2495, 0.5869, 0.6813], ["C", "2a", 0.3108, 0.6667, 0.6084], ["C", "2a", 0.3529, 0.3818, 0.7238], ["C", "2a", 0.4224, 0.8435, 0.3774], ["C", "2a", 0.4773, 0.5464, 0.5796], ["C", "2a", 0.4833, 0.7588, 0.3049], ["O", "2a", 0.0842, 0.6288, 0.2312], ["O", "2a", 0.1015, 0.0642, 0.1445], ["O", "2a", 0.1829, 0.9465, 0.8775], ["O", "2a", 0.1903, 0.487, 0.0138], ["O", "2a", 0.2187, 0.8578, 0.5613], ["O", "2a", 0.4334, 0.4885, 0.1489], ["O", "2a", 0.4909, 0.9804, 0.0737], ["Te", "2a", 0.3207, 0.4378, 0.245]], "relaxed_in": "r²SCAN+rVV10", "starting_structure": "a measured one from the Crystallography Open Database"}, "values": {"sites": {"Na": {"Vzz_1e21_V_per_m2": -0.91, "asymmetry": 0.57, "Vzz_axis": "at 13° to its shortest bond (to O)", "isotope": "23Na", "quadrupole_coupling_size_MHz": 2.3, "highest_NQR_line_MHz": 1.21}, "H1": {"Vzz_1e21_V_per_m2": 2.76, "asymmetry": 0.1, "isotope": "2H", "quadrupole_coupling_size_MHz": 0.191, "highest_NQR_line_MHz": 0.148}, "H2": {"Vzz_1e21_V_per_m2": 3.49, "asymmetry": 0.09, "isotope": "2H", "quadrupole_coupling_size_MHz": 0.242, "highest_NQR_line_MHz": 0.187}, "H3": {"Vzz_1e21_V_per_m2": 2.63, "asymmetry": 0.1, "isotope": "2H", "quadrupole_coupling_size_MHz": 0.182, "highest_NQR_line_MHz": 0.141}, "H4": {"Vzz_1e21_V_per_m2": 2.58, "asymmetry": 0.09, "isotope": "2H", "quadrupole_coupling_size_MHz": 0.178, "highest_NQR_line_MHz": 0.138}, "H5": {"Vzz_1e21_V_per_m2": 2.74, "asymmetry": 0.14, "isotope": "2H", "quadrupole_coupling_size_MHz": 0.189, "highest_NQR_line_MHz": 0.149}, "H6": {"Vzz_1e21_V_per_m2": 2.84, "asymmetry": 0.13, "isotope": "2H", "quadrupole_coupling_size_MHz": 0.196, "highest_NQR_line_MHz": 0.154}, "H7": {"Vzz_1e21_V_per_m2": 2.86, "asymmetry": 0.09, "isotope": "2H", "quadrupole_coupling_size_MHz": 0.198, "highest_NQR_line_MHz": 0.153}, "H8": {"Vzz_1e21_V_per_m2": 3.16, "asymmetry": 0.11, "isotope": "2H", "quadrupole_coupling_size_MHz": 0.218, "highest_NQR_line_MHz": 0.17}, "H9": {"Vzz_1e21_V_per_m2": 3.2, "asymmetry": 0.1, "isotope": "2H", "quadrupole_coupling_size_MHz": 0.221, "highest_NQR_line_MHz": 0.171}, "H10": {"Vzz_1e21_V_per_m2": 3.28, "asymmetry": 0.12, "isotope": "2H", "quadrupole_coupling_size_MHz": 0.227, "highest_NQR_line_MHz": 0.177}, "H11": {"Vzz_1e21_V_per_m2": 2.87, "asymmetry": 0.07, "isotope": "2H", "quadrupole_coupling_size_MHz": 0.198, "highest_NQR_line_MHz": 0.152}, "H12": {"Vzz_1e21_V_per_m2": 2.86, "asymmetry": 0.06, "isotope": "2H", "quadrupole_coupling_size_MHz": 0.197, "highest_NQR_line_MHz": 0.151}, "H13": {"Vzz_1e21_V_per_m2": 2.84, "asymmetry": 0.06, "isotope": "2H", "quadrupole_coupling_size_MHz": 0.196, "highest_NQR_line_MHz": 0.15}, "H14": {"Vzz_1e21_V_per_m2": 3.35, "asymmetry": 0.11, "isotope": "2H", "quadrupole_coupling_size_MHz": 0.231, "highest_NQR_line_MHz": 0.18}, "H15": {"Vzz_1e21_V_per_m2": 3.49, "asymmetry": 0.11, "isotope": "2H", "quadrupole_coupling_size_MHz": 0.241, "highest_NQR_line_MHz": 0.188}, "C1": {"Vzz_1e21_V_per_m2": 4.62, "asymmetry": 0.17}, "C2": {"Vzz_1e21_V_per_m2": 2.07, "asymmetry": 0.21}, "C3": {"Vzz_1e21_V_per_m2": -3.63, "asymmetry": 0.03}, "C4": {"Vzz_1e21_V_per_m2": 3.23, "asymmetry": 0.14}, "C5": {"Vzz_1e21_V_per_m2": 3.02, "asymmetry": 0.09}, "C6": {"Vzz_1e21_V_per_m2": 2.3, "asymmetry": 0.24}, "C7": {"Vzz_1e21_V_per_m2": 2.04, "asymmetry": 0.47}, "O1": {"Vzz_1e21_V_per_m2": 12.7, "asymmetry": 0.22, "isotope": "17O", "quadrupole_coupling_size_MHz": 7.86, "highest_NQR_line_MHz": 2.33}, "O2": {"Vzz_1e21_V_per_m2": -11.4, "asymmetry": 0.96, "isotope": "17O", "quadrupole_coupling_size_MHz": 7.03, "highest_NQR_line_MHz": 1.87}, "O3": {"Vzz_1e21_V_per_m2": -11.6, "asymmetry": 0.92, "isotope": "17O", "quadrupole_coupling_size_MHz": 7.2, "highest_NQR_line_MHz": 1.93}, "O4": {"Vzz_1e21_V_per_m2": -12.3, "asymmetry": 0.87, "isotope": "17O", "quadrupole_coupling_size_MHz": 7.6, "highest_NQR_line_MHz": 2.06}, "O5": {"Vzz_1e21_V_per_m2": 17.2, "asymmetry": 0.7, "isotope": "17O", "quadrupole_coupling_size_MHz": 10.6, "highest_NQR_line_MHz": 2.96}, "O6": {"Vzz_1e21_V_per_m2": 12.1, "asymmetry": 0.22, "isotope": "17O", "quadrupole_coupling_size_MHz": 7.47, "highest_NQR_line_MHz": 2.22}, "O7": {"Vzz_1e21_V_per_m2": -13.3, "asymmetry": 0.84, "isotope": "17O", "quadrupole_coupling_size_MHz": 8.25, "highest_NQR_line_MHz": 2.24}, "Te": {"Vzz_1e21_V_per_m2": -47.7, "asymmetry": 0.21}}}, "ground_state": {"method": "r²SCAN+rVV10", "program": "dft", "energy_above_hull_meV_per_atom": 161, "magnetic_order": "none"}, "notes_on_the_results": {"notes": ["Where the asymmetry is near 1, Vzz's sign and axis say little.", "The remaining notes are on the crystal's structure and ground state.", "Its volume ends 5% smaller than in the measured structure from which it began. The calculation leaves out thermal and zero-point expansion."]}, "run_times": {"this_property": ["r²SCAN+rVV10 single point with electric field gradients (62 atoms, 80 k-points): 45 s on 16 vCPUs (AMD EPYC)."]}}